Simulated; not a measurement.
{"step": "CHCCH* → CHC* + CH*", "face": "Rh(100)", "about": "Part of a network of reactions for the thermal atomic layer deposition of Rh on itself. The slab was cut from the crystal at rev-vdW-DF2's lattice (a = 3.811 Å), and is 7.6 Å thick, with its lowest 60% of atoms held. In rev-vdW-DF2 its surface energy is 14% above that of the lowest face that was tried, (111). In rev-vdW-DF2's tests of this slab with Cl, CO and an adatom, a finer k-mesh than the energies' moved an energy of adsorption by up to 0.01 eV (0.6%), a wider cell (where the site was the same) by 0.007 eV (0.4%), and more held layers by 0.02 eV (1.1%), where the percentages are of those energies' mean size.", "method": "Plane-wave PAW DFT in our DFT code. rev-vdW-DF2 made the structures and vibrations, from starts that learned potentials proposed, and r²SCAN+rVV10, optB88-vdW and RPBE are single points on those structures. optB88-vdW is close kin to rev-vdW-DF2, so their agreement shows little, and RPBE has no dispersion, so it binds large fragments too weakly. A star marks what is adsorbed. Each fragment is alone in its cell on a clean face, where a film that grows is crowded and rough. Energies are electronic, with no zero-point energy unless they say so. The slab is Rh80, with its lowest 48 atoms held, in a cell of 1.16 nm² by 22.5 Å, with a dipole correction. Its k-mesh is 2×2 shifted for structures and 3×3 for energies, which are extrapolated from a Gaussian smearing of 0.2 eV. Each energy had a search for lower electronic states. rev-vdW-DF2's also tested for a magnet, and the other methods have spin only where it found one. Wavenumbers are with the slab held still, so by the reduced mass the stretch of a bond to one of its atoms is too low, by up to about half where that atom is much the lighter. Reactants and products are each at their lowest found, and apart, from runs that aren't among those timed here. Atoms count as bonded within 1.22 times the sum of their covalent radii plus 0.1 Å, and hollows of different stacking aren't told apart.", "search": "The learned potential PET-MAD began 18 scans and 40 guesses with the bonds half made, and refined the lowest, which it also tried at 24 other places. Another learned potential climbed from 32 copies of the lowest tops. DFT tried 2 of the lowest paths, and a lower one may exist. Moves between sites and conformers are taken to be faster than the step. One calculator jumped between all these structures, which is the likely cause of any warning on its trajectory's energy.", "known_errors": ["Against 15 barriers of small molecules on Ru, Rh, Ir and NiAl, derived from measurements (three are those of functionals that match molecular beams, one of them RPBE), the mean absolute error was 0.41 eV (46% of the mean size) in rev-vdW-DF2, 0.50 (55%) in r²SCAN+rVV10, 0.35 (39%) in optB88-vdW and 0.16 (18%) in RPBE. On average rev-vdW-DF2 put the 7 from the gas 0.56 eV (77%) too low, the 5 splittings on the surface 0.29 eV (31%) too low and the 3 recombinations 0.28 eV (22%) too high. In rev-vdW-DF2, 29 differences between them of over 0.2 eV (0.87 on average) were 58% off, and 86% had the right sign. So rev-vdW-DF2 missed our pass mark (0.2 eV and 25%, with differences under 50% off and 85% right in sign). RPBE met it. Trends between faces are barely tested. No measured case had a halogen, a precursor or a large ligand, or was on Mo or a silicide.", "A random 162 steps were searched again on PET-MAD alone, about three times as hard and from another seed. In rev-vdW-DF2 its top was over 0.1 eV lower (about 14% of a typical barrier) in 24, and that much higher in 11. Only 10 of the lower ones were converged saddles that lead to the products, and those were at most 0.5 eV lower.", "As a test of the program alone, VASP made r²SCAN+rVV10 single points on the same structures for 1099 steps of smaller fragments without spin. Its barriers differed from our DFT code's by a mean 0.004 eV (0.6% of their mean size), and by at most 0.03."], "outcome": "The top is a saddle that was converged on DFT's forces, with a negative curvature along its mode. DFT relaxations from its two sides gave the structures before and after it. Those could stop at 0.05 eV/Å, so either may be a shelf and no true minimum.", "top_above_the_reactants_eV": {"rev-vdW-DF2": 0.86, "r²SCAN+rVV10": 0.86, "optB88-vdW": 0.95, "RPBE": 0.93, "range": "0.09 eV, 10% of their mean size (0.09 eV without RPBE)"}, "reaction_energy_eV": {"rev-vdW-DF2": -0.73, "r²SCAN+rVV10": -0.85, "optB88-vdW": -0.63, "RPBE": -0.68, "range": "0.22 eV, 30% of their mean size (0.22 eV without RPBE)", "signs": "agree"}, "rates": {"about": "By transition-state theory, at kT/h over the highest in free energy of the top and the two sides, with no tunnelling, diffusion or count of equivalent paths. Where two fragments meet, a constant is per site, and is to be multiplied by both coverages. The adsorbate's atoms vibrate harmonically on a rigid slab, with imaginary modes and those under 50 cm⁻¹ raised to that, which understates the entropy of what is loosely bound.", "°C": [200, 300, 400], "forward": {"rev-vdW-DF2_zero_point_change_to_the_top_eV": -0.07, "rev-vdW-DF2_prefactor_over_the_top_at_300_°C_per_s": "5.9e+12", "log10_rate_constant_per_s": {"rev-vdW-DF2": [4.3, 5.8, 6.9], "r²SCAN+rVV10": [4.3, 5.8, 6.9], "optB88-vdW": [3.4, 5.1, 6.3], "RPBE": [3.6, 5.2, 6.4], "range": [0.9, 0.7, 0.6], "range_without_RPBE": [0.9, 0.7, 0.6]}}, "backward": {"rev-vdW-DF2_zero_point_change_to_the_top_eV": 0.0, "rev-vdW-DF2_prefactor_over_the_top_at_300_°C_per_s": "4.7e+12", "log10_rate_constant_per_s": {"rev-vdW-DF2": [-4.3, -1.3, 0.8], "r²SCAN+rVV10": [-5.7, -2.5, -0.2], "optB88-vdW": [-4.2, -1.3, 0.8], "RPBE": [-4.5, -1.5, 0.6], "range": [1.5, 1.2, 1.0], "range_without_RPBE": [1.5, 1.2, 1.0]}}}, "in_rev-vdW-DF2": {"apart": {"CHCCH*": "C to 2 Rh (×3)", "CH*": "C to 4 Rh", "CHC*": "C to 4 Rh; C to 2 Rh"}, "along_the_path": {"before": {"eV_against_the_top_on_the_structures_mesh": -0.83, "parting_C1–C3_Å": 1.35, "bonded": "C to 2 Rh (×3)"}, "top": {"eV_against_the_top_on_the_structures_mesh": 0.0, "parting_C1–C3_Å": 1.79, "bonded": "C to 4 Rh; C to 2 Rh (×2)"}, "after": {"eV_against_the_top_on_the_structures_mesh": -1.24, "parting_C1–C3_Å": 2.82, "bonded": "C to 4 Rh (×2); C to 2 Rh"}}, "at_the_top": {"bonds_to_the_slab_Å": {"C1–Rh(s)": [2.14, 2.14, 2.28, 2.28], "C3–Rh(s)": [1.93, 1.93], "C4–Rh(s)": [2.1, 2.1]}, "own_bonds_Å": {"C1–H2": 1.1, "C1–C3": 1.79, "C3–C4": 1.41, "C4–H5": 1.1}, "bader_charge_e": -0.62, "bader_charges_e": {"C1": -0.37, "H2": 0.09, "C3": -0.23, "C4": -0.2, "H5": 0.1}, "work_function_eV": {"clean": 5.37, "with_it": 5.04}, "d_band_centre_of_the_bonded_atoms_when_clean_eV": -1.69, "largest_move_of_a_slab_atom_Å": 0.15, "wavenumbers_cm-1": "479i 219 294 343 446 451 497 522 654 750 884 954 1146 2970 3025", "structure_Å": "C1 0.00 0.00 1.15; H2 0.27 0.00 2.22; C3 -1.79 0.00 1.20; C4 -3.16 0.00 1.54; H5 -3.57 0.00 2.56; Rh(s) -1.16 -1.45 0.10; Rh(s) -1.16 1.45 0.10; Rh(s) 1.48 -1.33 0.05; Rh(s) 1.48 1.33 0.05; Rh(s) -3.89 -1.33 0.10; Rh(s) -3.89 1.34 0.10"}}, "run_times": ["a search for a fragment's poses with the learned potential PET-MAD (85 atoms): 485 s on 16 vCPUs (AMD EPYC).", "a search for a step's saddles with the learned potential PET-MAD (85 atoms): 1,093 s on 16 vCPUs (Intel Xeon).", "rev-vdW-DF2 search for a saddle and its ends in our DFT code, with the learned potential PET-MAD choosing the steps (85 atoms): 857 s on 16 vCPUs (Intel Xeon).", "rev-vdW-DF2 relaxation of a slab in our DFT code (80 atoms): 67 s on 16 vCPUs (Intel Xeon).", "rev-vdW-DF2 single point on a slab in our DFT code, with a search for lower electronic states, 3 runs (80 to 85 atoms): 26 to 687 s each on 16 vCPUs (AMD EPYC, Intel Xeon).", "r²SCAN+rVV10 single point on a slab in our DFT code, with a search for lower electronic states, 2 runs (80 to 85 atoms): 162 to 309 s each on 16 vCPUs (AMD EPYC, Intel Xeon).", "optB88-vdW single point on a slab in our DFT code, with a search for lower electronic states, 2 runs (80 to 85 atoms): 98 to 173 s each on 16 vCPUs (Intel Xeon).", "RPBE single point on a slab in our DFT code, with a search for lower electronic states, 2 runs (80 to 85 atoms): 41 to 59 s each on 16 vCPUs (Intel Xeon).", "searches for saddles and their ends with a learned potential, and not DFT (85 atoms): 13 s on one shared H100.", "rev-vdW-DF2 force constants of an adsorbate by finite differences in our DFT code (85 atoms): 483 s on 16 vCPUs (AMD EPYC)."]}